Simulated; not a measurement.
{"formula": "SrUF6", "space_group": "Fm-3m", "property": "Bader charges", "method": {"name": "r²SCAN+U (U = 1 eV on uranium), with Bader's analysis of the density", "program": "our DFT code", "known_error": "In our tests on over 100 crystals, our DFT code's and VASP's mean charges of an element differed by 0.01 e in the median, and by about 0.3 e at most, in perchlorates, where our DFT code's match a calculation with all the electrons."}, "notes": ["A Bader charge is not an oxidation state: in a salt it's usually smaller, and in an alloy it also counts how the atoms share the space.", "Our own script averages the atoms' charges, and gives any maximum of the density on a bond between two like atoms of a non-metal or metalloid to those atoms.", "The values leave out spin–orbit coupling.", "The remaining notes are on the crystal's structure and ground state.", "The ground state's moments on uranium are the spins alone, without the orbital moments that spin–orbit coupling brings. The real moments on uranium, and their order, may be quite different, or they may vanish.", "An order of f orbitals can distort a crystal far more here than it really does.", "In our tests on UO₂, CeO₂ and CeF₃, the gap in r²SCAN+U was about 1 to 3 eV too narrow (against the measured gaps in Chen and Kaltsoyannis, J. Phys. Chem. C 126, 11426, 2022; Lukens et al., Chemical Science, 2023; and Itoh et al., Journal of Luminescence, 2009).", "With spin–orbit coupling a gap in r²SCAN+U is usually too narrow, so it needn't be nearer the real one than the gap without.", "r²SCAN+U can choose the wrong magnetic order, or give one to a crystal that really has none."], "caution": "The crystal's structure or ground state is in some doubt; see the notes after the results.", "values": {"mean_charges_e": {"Sr": 1.76, "U": 2.88, "F": -0.77}, "mean_basin_volumes_Å3": {"Sr": 17.9, "U": 17.8, "F": 18.7}}, "structure": {"cell": {"a": 9.212}, "sites": [["Sr", "4a", 0, 0, 0], ["U", "4b", 0.5, 0.5, 0.5], ["F", "24e", 0.2624, 0, 0]], "relaxed_in": "r²SCAN+U (U = 1 eV on uranium)", "starting_structure": "a calculated one from the Alexandria database"}, "ground_state": {"method": "r²SCAN+U", "program": "our DFT code", "energy_above_hull_meV_per_atom": 98, "magnetic_order": "ferromagnetic", "kind_of_order_is_decided_in_this_method": false}, "notes_on_the_results": {"notes": ["The basins leave out 24% of the cell, where the density is under 0.001 electrons per bohr³.", "The remaining notes are on the crystal's structure and ground state.", "The magnetic order is undecided, since the lowest states are too close to rank with confidence.", "An order of the f orbitals strains the crystal by up to 2.0% and shifts atoms by up to 0.02 Å, which is averaged out in the structure that is given."]}, "run_times": {"this_property": ["Our DFT code, r²SCAN+U single point with Bader charges (8 atoms, 6×6×6 k-mesh, spin-polarised): 19 s on 4 vCPUs (AMD EPYC)."]}}